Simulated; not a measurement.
{"title": "On amorphous Al₂O₃ with 7.2 F per nm², GeCl₄ hands one Cl to one Al atom, and leaves with one of the surface's halogen atoms", "sort": "barrier of a ligand exchange", "process": "A model of a step in thermal atomic layer etching. Materials and reagents are varied systematically, so this pair needn't be a known or workable etch.", "equation": "F* + GeCl₄ → Cl* + GeFCl₃", "notation": "A star marks what is bound to the surface. Each gas is the one written molecule, though some would condense or form dimers, as those of Al and Ga do strongly.", "surface": "amorphous Al₂O₃ with 7.2 F per nm². The reacting atom is one of the top Al atoms, chosen for its bonds to F. It starts with 2 O and 2 F as neighbours, of which 1 F is terminal. Only paths that hand the ligand to that atom were searched.", "series": [{"series": "On fluorides and fluorinated surfaces, GeCl₄ hands one Cl to a metal atom, and leaves with one of the surface's halogen atoms", "what_changes": "the surface", "here": "amorphous Al₂O₃ with 7.2 F per nm²"}, {"series": "On surfaces of Al₂O₃ that end in a halide, GeCl₄ hands one Cl to a metal atom, and leaves with one of the surface's halogen atoms", "what_changes": "the face or the site", "here": "amorphous Al₂O₃ with 7.2 F per nm²"}, {"series": "On amorphous Al₂O₃ with 7.2 F per nm², a reagent hands one Cl to one Al atom, and leaves with one of the surface's halogen atoms", "what_changes": "the reagent", "here": "GeCl₄"}, {"series": "On amorphous Al₂O₃ with 7.2 F per nm², MCl₄ hands one Cl to one Al atom, and leaves with one of the surface's halogen atoms", "what_changes": "the central atom M", "here": "Ge"}], "method": {"slab": "The slab was cut from a glass that the learned potential PET-MAD-S 1.6 quenched from the melt, and that r²SCAN+rVV10 relaxed to zero stress. Its lower part is held, and carries three split water molecules. That potential placed the water, and annealed the slab, and r²SCAN+rVV10 then chose among several forms. The top's F atoms took the places of the hydroxyls from four split water molecules. A search with that potential then led to a lower form of its top, which DFT confirmed and relaxed. For this record DFT relaxed all but the 52 held atoms of the slab's 103 (Al₃₆H₆O₅₃F₈), in a periodic cell of 10.36 by 10.70 Å at 90° (1.11 nm²) that is 27.5 Å high.", "dft": "Plane-wave PAW DFT, with a cutoff of 570 eV (around which the plane waves fade out), the Γ point alone, Gaussian smearing of 0.02 eV and a dipole correction. Each gas is one molecule in a box, at the same cutoff. Structures were converged on r²SCAN+rVV10's own forces, to 0.03 eV/Å unless a doubt says otherwise, by our optimiser, in which a learned potential only chooses the next point. Each energy is then a single point with a search for lower electronic states, magnetic ones included. The values in HSE06-D3(BJ), rev-vdW-DF2, RPBE and ωB97M-V are such single points on r²SCAN+rVV10's structures, and not those methods' own minima or saddles. RPBE has no dispersion term, so can put a state that dispersion binds, as it does a large adsorbed molecule, far too high.", "search": "Paths were searched with the potential PET-MAD (PET-MAD-S 1.6, learned from r²SCAN without spin), with D3(BJ) added. From 52 choices of reacting atoms it relaxed 223 poses with the bonds half made, tried to climb from 35 of them to saddles, and drove the bonds from 20 other starts, and found 43 paths, repeats included. The choices were of these sorts: Ge goes to a terminal F of the same Al atom; Ge goes to a terminal F that isn't bonded to that Al atom; Ge goes to a bridging F of the same Al atom; Ge goes to a bridging F that isn't bonded to that Al atom. 3 of the lowest paths were then tried in the DFT run that gave the path that was first chosen. Each saddle has a negative curvature in DFT, and was followed down on both sides. A lower path, or another reaction altogether, may exist. Any barrier between the gas and the path's start wasn't searched for in DFT. Where a path's products lie above its saddle, it was ranked mostly by their energy in the potential. The potential also searched for deeper bound states, from about 30 starts in which the ligand had already passed. By the potential, none was deep enough for its rise to the products to exceed the path's largest. The saddle is too flat for the usual search. So DFT relaxed several points across the route, of which it's the highest, and its curvature of -0.02 eV/Å² is from their energies.", "zero_point_terms": "They are harmonic, from the vibrations of 10 atoms at and around the reacting bonds, with all the others held.", "warnings": "The optimiser's points go through the program's interface for dynamics, which can warn of a trajectory's energy whenever the search jumps to an unrelated structure. A real change of electronic state at a given structure shows against its single point, and is then listed as a doubt."}, "known_errors": ["This sort missed our check against the temperatures at which chlorosilanes begin to exchange Cl for F on fluoride powders, which tests only an order. Over 14 cases, the path's highest point over the free reagent in r²SCAN+rVV10 put 16 of 22 like pairs (73%) in the measured order, where the mark was 75% and chance gives 50%. No other reagent or sort of surface was tested. Si(CH₃)₄, which doesn't react, lay above SiCl₄ on 5 of the 5 fluorides that have both values, where the mark was 5 of 6. No single step's measured barrier was found.", "A search with twice the effort and another seed led DFT to a highest saddle or a product over 0.1 eV lower in 8 of 28 repeated cases (by up to 1.19 eV), and to another sort of outcome in 3. On bare oxides alone, it found a lower one in 4 of 7. A finer k-mesh changed 14 cases' energies by 0.003 eV on average (0.4% of their mean size), and by at most 0.01.", "Molecules and crystals passed our check of the changes between like cases, against measured or tabulated enthalpies, which include the vibrations that these energies lack. r²SCAN+rVV10's mean errors, with their shares of the enthalpies' mean size, were 0.17 eV (5%) for 19 sublimations of halides, 0.10 eV (9%) for 13 gaseous dimers and adducts, 0.31 eV (33%) for 9 gas reactions that each exchange two to four F for Cl (half of it from InF₃ alone) and 0.33 eV (35%) for 4 reactions that form gaseous acetylacetonates. In the first two groups its values mostly lie above the enthalpies. On r²SCAN+rVV10's structures the four shares were 4, 8, 50 and 52% in HSE06-D3(BJ); 11, 10, 39 and 46% in rev-vdW-DF2; 43, 42, 41 and 53% in RPBE; 4, 5, 35 and 24% in ωB97M-V.", "Energies are electronic ones, extrapolated to no smearing, with no zero-point, thermal or entropy terms and no spin–orbit coupling. They hold for this slab and coverage, and the slab's size wasn't varied for this case."], "doubts": ["This is one patch of 1.1 nm² of one glass, whose sites differ from each other and from other patches'.", "Some of these results are doubtful; see the notes after them."], "reacting_bonds": {"site_and_mechanism": "Ge goes to a terminal F of the same Al atom", "bonds_to_form": ["Cl106–Al84", "Ge104–F101"], "bonds_to_break": ["Ge104–Cl106"], "bonds_free_to_break_or_stay": ["F101–Al84"]}, "outcome": "One saddle was found on the path. The step's largest rise is from the adsorbed complex to the products apart. ", "values": [{"quantity": "barrier", "definition": "The energy of the saddle less that of the adsorbed complex. The path itself starts 0.09 eV above the latter, and no barrier between those two was calculated.", "eV": {"r²SCAN+rVV10": 0.55, "HSE06-D3(BJ)": 0.68, "rev-vdW-DF2": 0.59, "RPBE": 0.7, "ωB97M-V": 0.67}, "agreement": "The slab's 4 methods with dispersion span 0.13 eV, or 24% of r²SCAN+rVV10's value.", "zero_point_term_to_add_eV": {"r²SCAN+rVV10": 0.0}}, {"quantity": "saddle's energy from the gas", "definition": "The energy of the saddle less that of the reactants apart. It's negative where the saddle lies below the gas's level.", "eV": {"r²SCAN+rVV10": -0.05, "HSE06-D3(BJ)": -0.03, "rev-vdW-DF2": 0.1, "RPBE": 0.91, "ωB97M-V": 0.04}, "agreement": "The slab's 4 methods with dispersion disagree on the sign, and span 0.15 eV. RPBE, without dispersion, has the opposite sign to r²SCAN+rVV10.", "zero_point_term_to_add_eV": {"r²SCAN+rVV10": 0.02}}, {"quantity": "reverse barrier", "definition": "The energy of the saddle less that of the path's end.", "eV": {"r²SCAN+rVV10": 0.1, "HSE06-D3(BJ)": 0.15, "rev-vdW-DF2": 0.05, "RPBE": 0.07, "ωB97M-V": 0.2}, "agreement": "The slab's 4 methods with dispersion span 0.15 eV.", "zero_point_term_to_add_eV": {"r²SCAN+rVV10": 0.0}}, {"quantity": "largest rise", "definition": "Each method's own largest rise from one state to a later one, between the reactants and the products, among the states that it calculated. In r²SCAN+rVV10 it's from the adsorbed complex to the products apart.", "eV": {"r²SCAN+rVV10": 0.91, "HSE06-D3(BJ)": 1.02, "rev-vdW-DF2": 0.86, "RPBE": 0.91, "ωB97M-V": 0.94}, "agreement": "The slab's 4 methods with dispersion span 0.16 eV, or 18% of r²SCAN+rVV10's value.", "zero_point_term_to_add_eV": {"r²SCAN+rVV10": -0.02}}, {"quantity": "adsorption energy", "definition": "The energy of the adsorbed complex less that of the reactants apart. It's negative where the gas binds, before it reacts. Only places near the reacting sites were searched.", "eV": {"r²SCAN+rVV10": -0.6, "HSE06-D3(BJ)": -0.72, "rev-vdW-DF2": -0.5, "RPBE": 0.21, "ωB97M-V": -0.63}, "agreement": "The slab's 4 methods with dispersion agree on the sign, and span 0.22 eV, or 37% of r²SCAN+rVV10's value. RPBE, without dispersion, has the opposite sign to r²SCAN+rVV10.", "zero_point_term_to_add_eV": {"r²SCAN+rVV10": 0.02}}, {"quantity": "reaction energy", "definition": "The energy of the products apart less that of the reactants apart. It's negative where the step releases energy. The surface after was relaxed from this path's end, and may not be in its lowest form.", "eV": {"r²SCAN+rVV10": 0.31, "HSE06-D3(BJ)": 0.3, "rev-vdW-DF2": 0.36, "RPBE": 0.38, "ωB97M-V": 0.3}, "agreement": "The slab's 4 methods with dispersion agree on the sign, and span 0.06 eV, or 19% of r²SCAN+rVV10's value. RPBE, without dispersion, has the same sign as r²SCAN+rVV10.", "zero_point_term_to_add_eV": {"r²SCAN+rVV10": 0.0}}, {"quantity": "reaction energy before anything leaves", "definition": "The energy of the path's end less that of the reactants apart.", "eV": {"r²SCAN+rVV10": -0.15, "HSE06-D3(BJ)": -0.18, "rev-vdW-DF2": 0.05, "RPBE": 0.84, "ωB97M-V": -0.16}, "agreement": "The slab's 4 methods with dispersion disagree on the sign, and span 0.23 eV, or 153% of r²SCAN+rVV10's value. RPBE, without dispersion, has the opposite sign to r²SCAN+rVV10.", "zero_point_term_to_add_eV": {"r²SCAN+rVV10": 0.02}}, {"quantity": "desorption energy of what leaves", "definition": "The energy of the products apart less that of the path's end. It includes the surface's relaxation afterwards, and no barrier to it was searched for.", "eV": {"r²SCAN+rVV10": 0.46, "HSE06-D3(BJ)": 0.48, "rev-vdW-DF2": 0.31, "RPBE": -0.46, "ωB97M-V": 0.46}, "agreement": "The slab's 4 methods with dispersion agree on the sign, and span 0.17 eV, or 37% of r²SCAN+rVV10's value. RPBE, without dispersion, has the opposite sign to r²SCAN+rVV10.", "zero_point_term_to_add_eV": {"r²SCAN+rVV10": -0.02}}], "rate_constants": {"about": "log₁₀ of rates in s⁻¹ over one saddle at one site, by harmonic transition-state theory. Each takes its method's energies, and r²SCAN+rVV10's quantum vibrations of the atoms that the zero-point terms cover, with those under 50 cm⁻¹ raised to that. The spread is that of the methods with dispersion. It isn't the whole error, since tunnelling, other paths, anharmonic motion and the other atoms' entropy are left out. None is given where a barrier is too low for the theory, or from a molecule that the method binds by under 3kT. They haven't been checked against measurements, and aren't rates of growth or etching.", "tables": [{"of": "From the gas over the saddle. It's for a free site and an ideal gas at 1 Torr, and holds while adsorbed molecules mostly desorb again. None is given where they would mostly fill the site. The products lie above this saddle, so the whole step can be far slower.", "rates": [{"celsius": 150, "log10_per_second": {"r²SCAN+rVV10": -0.1, "HSE06-D3(BJ)": -0.3, "rev-vdW-DF2": -1.9, "RPBE": -11.5, "ωB97M-V": -1.2}, "spread_in_decades": 1.8}, {"celsius": 250, "log10_per_second": {"r²SCAN+rVV10": -0.1, "HSE06-D3(BJ)": -0.3, "rev-vdW-DF2": -1.5, "RPBE": -9.3, "ωB97M-V": -0.9}, "spread_in_decades": 1.4}, {"celsius": 350, "log10_per_second": {"r²SCAN+rVV10": 0.0, "HSE06-D3(BJ)": -0.2, "rev-vdW-DF2": -1.2, "RPBE": -7.8, "ωB97M-V": -0.7}, "spread_in_decades": 1.2}]}, {"of": "From the adsorbed complex over the saddle. The molecule can desorb instead, so this doesn't rank gases by how readily they react. The products lie above this saddle, so the whole step can be far slower.", "rates": [{"celsius": 150, "log10_per_second": {"r²SCAN+rVV10": 4.6, "HSE06-D3(BJ)": 3.0, "rev-vdW-DF2": 4.1, "RPBE": null, "ωB97M-V": 3.2}, "spread_in_decades": 1.6}, {"celsius": 250, "log10_per_second": {"r²SCAN+rVV10": 5.9, "HSE06-D3(BJ)": 4.6, "rev-vdW-DF2": 5.4, "RPBE": null, "ωB97M-V": 4.7}, "spread_in_decades": 1.3}, {"celsius": 350, "log10_per_second": {"r²SCAN+rVV10": 6.7, "HSE06-D3(BJ)": 5.6, "rev-vdW-DF2": 6.3, "RPBE": null, "ωB97M-V": 5.7}, "spread_in_decades": 1.1}]}, {"of": "Backwards from the path's end over the saddle. The molecule can desorb instead, so this doesn't rank gases by how readily they react.", "rates": [{"celsius": 150, "log10_per_second": {"r²SCAN+rVV10": 10.4, "HSE06-D3(BJ)": 9.7, "rev-vdW-DF2": 10.9, "RPBE": null, "ωB97M-V": 9.1}, "spread_in_decades": 1.8}, {"celsius": 250, "log10_per_second": {"r²SCAN+rVV10": 10.6, "HSE06-D3(BJ)": 10.0, "rev-vdW-DF2": 11.0, "RPBE": null, "ωB97M-V": 9.6}, "spread_in_decades": 1.4}, {"celsius": 350, "log10_per_second": {"r²SCAN+rVV10": 10.7, "HSE06-D3(BJ)": 10.3, "rev-vdW-DF2": 11.1, "RPBE": null, "ωB97M-V": 9.9}, "spread_in_decades": 1.2}]}]}, "states": {"about": "All of these are r²SCAN+rVV10's, unless a key names another method. An atom's number is its place in the cell, and a bonded neighbour is any atom within about 1.3 times the sum of the covalent radii, which at a saddle can be a mere contact. Energies count from the surface before the step, with any arriving gas far away. An imaginary wavenumber is from DFT's curvature along a direction that the optimiser's model gave, so its size is a lower limit. A slab's gap and edges are those of the whole thin slab at its k-points, surface states and underside included, so they aren't the material's own. Where a molecule has no bound empty level, its LUMO is a state of its box. The dipole is the whole cell's, and is positive where its positive end is on top.", "in_order": [{"state": "the surface before the step", "is": "a minimum", "lengths_Å": {"F101–Al84": 1.64}, "bonded_neighbours_Å": {"Al84": "F101 1.64, F100 1.75, O86 1.78, O87 1.80", "F101": "Al84 1.64"}, "bader_charges_e": {"Al84": 2.6, "F101": -0.87}, "gap_eV": {"r²SCAN+rVV10": 4.63, "HSE06-D3(BJ)": 5.66}, "band_edges_from_the_vacuum_eV": {"r²SCAN+rVV10": {"highest_filled": -8.27, "lowest_empty": -3.63}, "HSE06-D3(BJ)": {"highest_filled": -9.13, "lowest_empty": -3.47}}, "dipole_e_Å": -1.2}, {"state": "the arriving gas", "is": "a molecule of GeCl₄", "lengths_Å": {"Ge104–Cl106": 2.11}, "bonded_neighbours_Å": {"Ge104": "Cl108 2.11, Cl106 2.11, Cl107 2.11, Cl105 2.11", "Cl106": "Ge104 2.11"}, "bader_charges_e": {"Ge104": 1.98, "Cl106": -0.49}, "homo_lumo_gap_eV": {"r²SCAN+rVV10": 5.29, "HSE06-D3(BJ)": 6.33}}, {"state": "the adsorbed complex", "is": "a minimum off the path, the lowest that was found with the gas whole, which may lie at another site", "energy_eV": -0.6, "lengths_Å": {"Ge104–Cl106": 2.15, "Cl106–Al89": 2.79, "Cl107–Al75": 3.51}, "bonded_neighbours_Å": {"Al75": "F102 1.64, O90 1.76, O77 1.79, O86 1.83", "Al89": "O90 1.81, O81 1.84, O78 1.85, O56 1.93, F71 1.83, Cl106 2.79", "Ge104": "Cl105 2.11, Cl107 2.11, Cl108 2.11, Cl106 2.15", "Cl106": "Ge104 2.15, Al89 2.79", "Cl107": "Ge104 2.11"}, "bader_charges_e": {"Al75": 2.59, "Al89": 2.6, "Ge104": 1.97, "Cl106": -0.52, "Cl107": -0.47, "sum over the atoms from the gas": 0.03}, "gap_eV": {"r²SCAN+rVV10": 3.97, "HSE06-D3(BJ)": 5.23}, "dipole_e_Å": -0.83, "other_bonds_since_the_reactants": "Al89–Cl106 formed"}, {"state": "the path's start", "is": "a minimum", "energy_eV": -0.51, "lengths_Å": {"Cl106–Al84": 4.12, "Ge104–F101": 3.65, "Ge104–Cl106": 2.1, "F101–Al84": 1.64}, "other_bonds_since_the_reactants": "Al89–Cl108 formed"}, {"state": "the saddle", "is": "a saddle", "energy_eV": -0.05, "lengths_Å": {"Cl106–Al84": 2.31, "Ge104–F101": 1.93, "Ge104–Cl106": 2.34, "F101–Al84": 1.87}, "angles_deg": {"Ge104–Cl106–Al84": 89, "F101–Al84–Cl106": 77, "Cl106–Ge104–F101": 75, "Al84–F101–Ge104": 118}, "imaginary_wavenumber_per_cm": 11, "bonded_neighbours_Å": {"Al84": "F100 1.75, F101 1.87, O87 1.80, O86 1.82, Cl106 2.31", "F101": "Al84 1.87, Ge104 1.93", "Ge104": "F101 1.93, Cl107 2.11, Cl105 2.15, Cl108 2.22, Cl106 2.34", "Cl106": "Al84 2.31, Ge104 2.34"}, "bader_charges_e": {"Al84": 2.6, "F101": -0.81, "Ge104": 2.07, "Cl106": -0.62}, "gap_eV": {"r²SCAN+rVV10": 3.28, "HSE06-D3(BJ)": 4.49}, "dipole_e_Å": -0.98, "other_bonds_since_the_reactants": "Al75–F100 and Al89–Cl108 formed, and Al63–F100 parted"}, {"state": "the path's end", "is": "a minimum", "energy_eV": -0.15, "lengths_Å": {"Cl106–Al84": 2.14, "Ge104–F101": 1.74, "Ge104–Cl106": 3.1, "F101–Al84": 2.32}, "bonded_neighbours_Å": {"Al84": "F100 1.70, F101 2.32, O86 1.80, O87 1.82, Cl106 2.14", "F101": "Ge104 1.74, Al84 2.32", "Ge104": "F101 1.74, Cl105 2.08, Cl107 2.09, Cl108 2.17", "Cl106": "Al84 2.14"}, "bader_charges_e": {"Al84": 2.58, "F101": -0.74, "Ge104": 2.15, "Cl106": -0.8}, "gap_eV": {"r²SCAN+rVV10": 3.89, "HSE06-D3(BJ)": 5.14}, "dipole_e_Å": -0.86, "other_bonds_since_the_reactants": "Al89–Cl108 formed, and Al63–F100 parted"}, {"state": "the surface after the step", "is": "a minimum", "lengths_Å": {"Cl106–Al84": 2.08}, "bonded_neighbours_Å": {"Al84": "F100 1.75, O86 1.78, O87 1.80, Cl106 2.08", "Cl106": "Al84 2.08"}, "bader_charges_e": {"Al84": 2.56, "Cl106": -0.82}, "gap_eV": {"r²SCAN+rVV10": 4.64, "HSE06-D3(BJ)": 5.67}, "band_edges_from_the_vacuum_eV": {"r²SCAN+rVV10": {"highest_filled": -8.24, "lowest_empty": -3.61}, "HSE06-D3(BJ)": {"highest_filled": -9.1, "lowest_empty": -3.43}}, "dipole_e_Å": -1.19}, {"state": "the leaving gas", "is": "a molecule of GeCl₃F", "lengths_Å": {"Ge104–F101": 1.71}, "bonded_neighbours_Å": {"F101": "Ge104 1.71", "Ge104": "F101 1.71, Cl108 2.10, Cl107 2.10, Cl105 2.10"}, "bader_charges_e": {"F101": -0.69, "Ge104": 2.17}, "homo_lumo_gap_eV": {"r²SCAN+rVV10": 5.62, "HSE06-D3(BJ)": 6.67}}]}, "structures": {"about": "Positions in Å of the reacting groups and the atoms that hold them, with the vacuum along +z. The minima and saddles are r²SCAN+rVV10's. The slab is periodic in its plane, so two bonded atoms may be printed a cell apart.", "the path's start": "Al84 7.93 0.13 15.70; O86 7.71 1.89 15.73; O87 6.61 -0.64 14.77; Al89 7.79 -4.91 15.19; F100 9.51 0.30 14.97; F101 8.15 -0.66 17.12; Ge104 6.85 -3.43 19.12; Cl105 5.93 -4.20 20.85; Cl106 5.51 -2.23 18.04; Cl107 8.66 -2.50 19.61; Cl108 7.29 -5.16 17.88", "the saddle": "Al84 7.70 0.04 15.98; O86 7.55 1.83 15.70; O87 6.51 -0.64 14.81; Al89 7.81 -4.91 15.21; F100 9.41 0.36 15.92; F101 8.02 -1.70 16.60; Ge104 7.55 -2.13 18.43; Cl105 6.34 -2.30 20.19; Cl106 6.75 0.05 18.09; Cl107 9.55 -2.01 19.07; Cl108 7.04 -4.16 17.70", "the path's end": "Al84 7.52 0.16 16.15; O86 7.60 1.89 15.67; O87 6.52 -0.63 14.85; Al89 7.81 -4.92 15.20; F100 9.20 0.01 16.04; F101 7.68 -2.04 16.87; Ge104 6.94 -2.77 18.27; Cl105 4.86 -2.66 18.39; Cl106 6.54 0.30 18.05; Cl107 8.03 -2.29 19.98; Cl108 7.34 -4.85 17.81"}, "notes_on_the_results": {"doubts": ["Another proposed path, which might be lower, came to nothing in DFT. The path has a hump, at which no saddle was found."]}, "run_times": ["search for a molecule's low forms with the learned potential OrbMol-v2, 2 runs (5 atoms): 9 to 12 s each on 8 vCPUs (AMD EPYC).", "search for the step's paths with the learned potential PET-MAD and D3(BJ) (108 atoms): 8,901 s on 16 vCPUs (AMD EPYC).", "r²SCAN+rVV10 relaxation, with the learned potential PET-MAD choosing the steps, 13 runs (103 to 108 atoms): 36 to 137 s each on 16 vCPUs (AMD EPYC, AMD EPYC 9755, Intel Xeon).", "r²SCAN+rVV10 single point, with a search for lower electronic states, 19 runs (103 to 108 atoms): 40 to 95 s each on 16 vCPUs (AMD EPYC, AMD EPYC 9755, Intel Xeon, Intel Xeon 6975P-C).", "r²SCAN+rVV10 relaxation of a molecule in the DFT code, with the learned potential PET-MAD choosing the steps, 3 runs (5 atoms): 16 to 66 s each on 8 vCPUs (AMD EPYC, Intel Xeon).", "r²SCAN+rVV10 single point of a molecule in the DFT code, with a search for lower electronic states, 5 runs (5 atoms): 28 to 73 s each on 8 vCPUs (AMD EPYC, Intel Xeon).", "r²SCAN+rVV10 search for saddles and their ends in the DFT code, with the learned potential PET-MAD choosing the steps, 2 runs (108 atoms): 188 to 3,534 s each on 16 vCPUs (Intel Xeon).", "rev-vdW-DF2 single point of a molecule in the DFT code, with a search for lower electronic states, 4 runs (5 atoms): 21 to 63 s each on 8 vCPUs (AMD EPYC, Intel Xeon).", "RPBE single point of a molecule in the DFT code, with a search for lower electronic states, 4 runs (5 atoms): 11 to 37 s each on 8 vCPUs (AMD EPYC, Intel Xeon).", "HSE06-D3(BJ) single point of a molecule in the DFT code, with a search for lower electronic states, 2 runs (5 atoms): 38 to 83 s each on 8 vCPUs (AMD EPYC, Intel Xeon).", "ωB97M-V single point of a molecule in the DFT code, with a search for lower electronic states, 2 runs (5 atoms): 128 to 234 s each on 8 vCPUs (AMD EPYC, Intel Xeon).", "rev-vdW-DF2 single point, with a search for lower electronic states, 3 runs (103 atoms): 38 to 57 s each on 16 vCPUs (AMD EPYC).", "RPBE single point, with a search for lower electronic states, 3 runs (103 atoms): 21 to 41 s each on 16 vCPUs (AMD EPYC, Intel Xeon).", "HSE06-D3(BJ) single point, with a search for lower electronic states, 3 runs (103 atoms): 11 to 14 s each on one H200.", "ωB97M-V single point, with a search for lower electronic states, 3 runs (103 atoms): 21 to 22 s each on one H200.", "rev-vdW-DF2 single points on 4 structures in the DFT code, with a search for lower electronic states (108 atoms): 189 s on 16 vCPUs (Intel Xeon).", "RPBE single points on 4 structures in the DFT code, with a search for lower electronic states (108 atoms): 138 s on 16 vCPUs (Intel Xeon).", "HSE06-D3(BJ) single points on 4 structures in the DFT code, with a search for lower electronic states (108 atoms): 77 s on one H100.", "ωB97M-V single points on 4 structures in the DFT code, with a search for lower electronic states (108 atoms): 114 s on one H100.", "r²SCAN+rVV10 force constants by finite differences in the DFT code, 8 runs (103 to 108 atoms): 217 to 1,024 s each on 16 vCPUs (AMD EPYC, Intel Xeon, Intel Xeon 6975P-C).", "r²SCAN+rVV10 force constants by finite differences in the DFT code, 2 runs (5 atoms): 102 to 205 s each on 8 vCPUs (AMD EPYC, Intel Xeon).", "search for bound states with the learned potential PET-MAD and D3(BJ), 2 runs (108 atoms): 312 to 434 s each on 16 vCPUs (AMD EPYC).", "r²SCAN+rVV10 search for a saddle and its ends in the DFT code, with the learned potential PET-MAD choosing the steps (108 atoms): 773 s on 16 vCPUs (Intel Xeon).", "r²SCAN+rVV10 chain of points between two minima in the DFT code, with the learned potential PET-MAD choosing the steps (108 atoms): 66 s on 16 vCPUs (AMD EPYC).", "rev-vdW-DF2 single points on 3 structures in the DFT code, with a search for lower electronic states (108 atoms): 184 s on 16 vCPUs (Intel Xeon).", "RPBE single points on 3 structures in the DFT code, with a search for lower electronic states (108 atoms): 106 s on 16 vCPUs (Intel Xeon).", "HSE06-D3(BJ) single points on 3 structures in the DFT code, with a search for lower electronic states (108 atoms): 42 s on one H100.", "ωB97M-V single points on 3 structures in the DFT code, with a search for lower electronic states (108 atoms): 79 s on one H100.", "search for low forms with the learned potential PET-MAD and D3(BJ) (103 atoms): 1,075 s on 16 vCPUs (AMD EPYC).", "r²SCAN+rVV10 relaxation of a molecule in the DFT code, with the learned potential OrbMol-v2 choosing the steps, 2 runs (5 atoms): 15 to 29 s each on 16 vCPUs (AMD EPYC).", "HSE06-D3(BJ) single point of a molecule in the DFT code, with a search for lower electronic states, 2 runs (5 atoms): 8 to 9 s each on one H200.", "ωB97M-V single point of a molecule in the DFT code, with a search for lower electronic states, 2 runs (5 atoms): 12 to 21 s each on one H200."]}